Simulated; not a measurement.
{"formula": "Mn3Al10", "space_group": "P6_3/mmc", "property": "surface energy and work function", "of": {"face": "(0 0 0 1)", "terminations": ["Al, with 3 Al at 0.50 Å beneath it as cut", "3 Al, with Mn3Al3 at 1.47 Å beneath it as cut"]}, "method": {"name": "r²SCAN on a slab", "program": "dft", "known_error": "In our r²SCAN tests on four faces of Fe and Ni, work functions were 0.25 to 1.0 eV too low, and Fe's mean surface energy matched measurement; other magnets' are untested."}, "notes": ["The slab was started in the crystal's magnetic order, and no other was tried at the face.", "The surface stress is rough: in our test on one face of a metal, it went from 0.8 to 1.9 N/m with the mesh and the thickness.", "The moments are sizes, for each element's outermost atoms, however deep those lie. Each is within a sphere whose radius is about 0.4 of its atom's shortest bond, so a change in that bond at the face changes the value by that alone.", "The cut breaks 42.9 Al–Al (2.70 to 2.96 Å) and 18.4 Mn–Al (2.49 to 2.71 Å) bonds per nm², for the two new faces together.", "The slab's two sides differ, so its energy and stress are their means, and any pair of numbers is in the order of the terminations.", "The slab is bare and stoichiometric. A learned potential (PET-OMat) chose its cut and starting positions, from which r²SCAN relaxed it, with its middle held. A reconstruction may have been missed, and no other thickness was tried.", "The remaining notes are on the crystal's structure and ground state.", "r²SCAN can give a metal moments that are too large, or that the real one lacks, and can choose the wrong order."], "values": {"mean_surface_energy_J_per_m2": 1.42, "work_function_eV": [4.28, 4.03], "mean_tensile_surface_stress_averaged_over_directions_N_per_m": 0.6, "outer_atoms_move_out_from_slab_middle_A": [{"Al": 0.17}, {"Al": -0.22}], "moment_within_spheres_of_topmost_atoms_μB": [{"Mn": 2.73}, {"Mn": 2.79}], "their_moment_within_spheres_in_the_crystal_μB": [{"Mn": 2.35}, {"Mn": 2.35}]}, "structure": {"cell": {"a": 7.517, "c": 7.863}, "sites": [["Mn", "6h", 0.1173, 0.2346, 0.25], ["Al", "2a", 0, 0, 0], ["Al", "6h", 0.4574, 0.9148, 0.25], ["Al", "12k", 0.2041, 0.4082, 0.5632]], "relaxed_in": "r²SCAN", "starting_structure": "a calculated one from the Materials Project", "slab": {"atoms": 52, "thickness_A": 15.7, "surface_cell": {"a": 7.52, "b": 7.52, "gamma": 120.0}}}, "ground_state": {"method": "r²SCAN", "program": "dft", "energy_above_hull_meV_per_atom": 0, "magnetic_order": "antiferromagnetic"}, "run_times": {"this_property": ["The learned potential PET-OMat, first guess at the structure, which DFT may not use (26 atoms): 13 s on 4 vCPUs (AMD EPYC).", "The learned potential PET-OMat, screening and relaxations of candidate slabs, 4 runs: from 32 s (at most 96 atoms, 1 face) to 98 s (at most 200 atoms, 8 faces) on 16 vCPUs, summing to 3.7 min.", "r²SCAN relaxation in a fixed cell, 4 runs (25 k-points, spin-polarised, cell with vacuum): from 5.4 min (52 atoms, 4 steps) to 60 min (78 atoms, 6 steps) on 16 vCPUs, summing to 1.9 h.", "r²SCAN single point, 7 runs (spin-polarised): from 49 s (26 atoms, 576 k-points) to 38 min (78 atoms, 64 k-points, cell with vacuum) on 16 vCPUs, summing to 1.7 h.", "Together these used 58 vCPU-hours.", "These runs were for 4 cuts of its faces together."]}}